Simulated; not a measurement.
{"formula": "Cd5TeS4", "space_group": "I-4m2", "property": "point defect", "of": {"defect": "Te vacancy"}, "method": {"name": "HSE06 supercell at one k-point, with the atoms held where r²SCAN+rVV10 left them after a search in PBEsol, and corrected for its size", "program": "VASP 6.6.1, with our DFT code for the band gap and the permittivities, and pydefect 0.10.1 for the correction", "known_error": "Seven anion vacancies' levels were 0.5 eV from measured ones on average."}, "notes": ["Charges from +2 to 0 were calculated, in a supercell of 50 atoms whose images lie 9.5 Å apart. There, at one mean-value k-point, away from Γ, VASP relaxed seven defect structures with PBEsol, and then, with r²SCAN+rVV10, the best at each charge that the defect held. A relaxation stops, often at its first step in the second functional, once it is predicted to gain under 4 meV more in the first or 8 meV in the second, and that gain is counted. One that runs out of steps may have up to 50 meV left. The size correction (after Kumagai and Oba) uses a static permittivity of 9.4 to 9.6 by axis.", "The remaining notes are on the crystal's structure and ground state.", "Without spin–orbit coupling, a narrow gap in r²SCAN+rVV10 of a compound of Sb, Te, Hg or Tl can be too wide as well as too narrow.", "With spin–orbit coupling a gap in r²SCAN+rVV10 is usually too narrow, so it needn't be nearer the real one than the gap without."], "caution": "Some of these results are doubtful; see the notes after them.", "structure": {"cell": {"a": 4.256, "c": 29.538}, "sites": [["Cd", "2a", 0, 0, 0], ["Cd", "4e", 0, 0, 0.1896], ["Cd", "4e", 0, 0, 0.4056], ["Te", "2c", 0, 0.5, 0.25], ["S", "4f", 0, 0.5, 0.0472], ["S", "4f", 0, 0.5, 0.6418]], "relaxed_in": "r²SCAN+rVV10", "starting_structure": "a calculated one from the Materials Project"}, "values": {"host_band_gap_eV": 1.38, "stable_charges": null, "transition_levels": [{"charges": "+2/0", "above_valence_band_eV": 0.79, "below_conduction_band_eV": 0.59}]}, "ground_state": {"method": "r²SCAN+rVV10", "program": "our DFT code", "energy_above_hull_meV_per_atom": 23, "magnetic_order": "none"}, "notes_on_the_results": {"notes": ["VASP then ran HSE06 on three of the defect's structures and on the perfect cell, with the atoms held. Those are the states that were stable in r²SCAN or might become so, and the hybrid hasn't tested any other charge. The valence-band top is the perfect cell's highest level, moved by r²SCAN's step from its k-point to the true top, and the gap of 1.4 eV is HSE06's by our DFT code. These values leave out spin–orbit coupling, which narrows the ground state's gap by 0.15 eV.", "The study in r²SCAN has these doubts. A separate search, for the crystal's doping limits, found this defect lower, with a formation energy at the valence-band top of 2.27 eV at a charge of −1 and 3.69 eV at −2. So which charges are stable isn't settled, nor is any level or energy that this undercuts. The hybrid ran only on its structures, so a level beside a charge of −1 and −2 isn't settled here either.", "As the Fermi level rises through the gap, the defect's charge seems to go from +2 to 0. (+2/0) lies 0.79 eV above the valence-band top and 0.59 eV below the conduction-band bottom. It takes more than one electron at once (negative U), and there the charge +1 lies 0.23 eV higher. No negative state was found to be stable in the gap.", "Counting from the valence-band top, the study from r²SCAN+rVV10's energies, in the same gap, has (+2/0) at 0.62 eV.", "At a charge of +2, its 4 nearest Cd (at first 2.78 Å away) move about 0.45 Å outwards. At a charge of 0, its 4 nearest Cd (at first 2.78 Å away) move by up to 0.3 Å outwards and 0.7 Å inwards.", "No run was made at a negative charge, since the search stops where PBEsol shows no level of the defect's own for more electrons, so such a state isn't ruled out.", "The remaining notes are on the crystal's structure and ground state.", "Learned potentials relaxed some other structures of this formula and put them higher, and DFT didn't calculate them, so one may still be lower."]}, "run_times": {"this_property": ["Our DFT code, r²SCAN single point, 2 runs (10 atoms): 16 s (49 k-points) and 19 s (144 k-points) on 4 vCPUs.", "Our DFT code, r²SCAN single point with band energies, 2 runs (10 atoms, 100 k-points): 25 s (bands at 16 k-points) and 37 s (bands at 75 k-points) on 4 vCPUs (AMD EPYC).", "Our DFT code, HSE06 single point with band energies (10 atoms, 81 k-points, bands at 1 k-point): 1.8 min on 16 vCPUs (Intel Xeon).", "Our DFT code, r²SCAN single point with band energies (10 atoms, 81 k-points, bands at 4 k-points): 7 s on 4 vCPUs (AMD EPYC 9R45).", "Our DFT code, r²SCAN DFPT Γ-point phonons, permittivity and Born charges with their ground state (10 atoms, 100 k-points, 675-point k-mesh for the density and further k-points of its own for the field's response): 9 s on one H100 GPU.", "pydefect, finite-size charge corrections, 8 runs: 2 to 3 s each on 4 vCPUs, summing to 19 s.", "Its runs, timed or not, include those on the perfect crystal, and the semilocal search for the defect's structures."]}}